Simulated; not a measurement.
{"formula": "CoSeS", "space_group": "Pmn2_1", "property": "magnetic ground state among collinear orders", "method": {"name": "r²SCAN", "program": "dft", "known_error": "On metals of V to Ni other than oxides and halides in our tests, it told rightly whether a magnet has a net moment or is an antiferromagnet in 82 of 96, made strong magnets' net moments 14% too large on average, and gave moments to 13 of 22 that have no magnetic order. Its competing phases and elements may have used any of our builds. Put on one zero, their energies agreed within 0.13 meV per atom in nine of ten, but about one magnetic run in fifty ended in another state."}, "notes": ["The moments are spins alone, and a site's is that within a sphere whose radius is about 0.4 of its atom's shortest bond.", "The polarisation is averaged over about 0.1 eV.", "Without a U, r²SCAN can turn an insulating sulfide or selenide with moments into a metal, as r²SCAN did GaV₄S₈ in our tests, though most such metals had no gap in HSE06 either.", "r²SCAN can give a metal moments that are too large, or that the real one lacks, and can choose the wrong order."], "caution": "Some of these results are doubtful; see the notes after them.", "structure": {"cell": {"a": 3.571, "b": 4.697, "c": 5.68}, "sites": [["Co", "2a", 0, 0.2342, 0], ["Se", "2a", 0, 0.4478, 0.3817], ["S", "2a", 0, 0.0521, 0.6234]], "relaxed_in": "r²SCAN", "starting_structure": "a calculated one from the Alexandria database"}, "values": {"magnetic_order": "ferromagnetic", "kind_of_order_is_decided_in_this_method": true, "net_moment_μB_per_formula_unit": 1.0, "magnetisation_T": 0.24, "site_moments_μB": {"Co": 1.09, "Se": -0.05}, "spin_polarisation_at_fermi_level_percent": 100, "whole_band_gap_of_the_insulating_spin_eV": 1.54, "list_of_orders": [{"order": "parallel spins", "energy_meV_per_magnetic_atom": 0}, {"order": "spins opposed in none of the Co–Co pairs at 3.57 Å, half at 4.01 Å and all at 5.69 Å", "energy_meV_per_magnetic_atom": 58}, {"order": "spins opposed in half of the Co–Co pairs at 3.57 Å, 1/4 at 4.01 Å and half at 5.69 Å", "energy_meV_per_magnetic_atom": 73}, {"order": "spins opposed in none of the Co–Co pairs at 3.57 Å, all at 4.01 Å and none at 5.69 Å", "energy_meV_per_magnetic_atom": 75}, {"order": "spins opposed in all of the Co–Co pairs at 3.57 Å, half at 4.01 Å and none at 5.69 Å", "energy_meV_per_magnetic_atom": 80}]}, "ground_state": {"method": "r²SCAN", "program": "dft", "energy_above_hull_meV_per_atom": 22}, "notes_on_the_results": {"notes": ["By their coarse meshes of k-points, the list's energies can be several meV off.", "This is the lowest state found from 17 collinear starts. The list's distances and energies, per Co, are from rougher runs with fewer k-points, on the structure relaxed from parallel spins. With the two compared states relaxed and with the full k-points, the best other state of short period (spins opposed in all of the pairs at 3.57 Å, half at 4.01 Å and none at 5.69 Å) lies 63 meV per Co higher. An order that turns over less often, as with two layers up and two down, or unevenly, as with one spin in four, lies closer to parallel spins, at +53 meV per Co with the full k-points, but isn't counted as the best other state. The list leaves out further states, from +82 up.", "It is a half-metal, with its gap in the minority spin."]}}